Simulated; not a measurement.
{"series": "Pd through sheets with one metal vacancy", "what_changes": "the sheet", "about": "These values are gathered from the members' own records, and the series may have further members that aren't given here. A pair of members is compared in the methods that have both. The methods disagree on it if two put it in opposite orders, each by more than any stated margin, and it's otherwise too close to tell if one is within that margin. Signs are counted likewise. A percentage is null where the mean size is within the margin. Agreement between methods doesn't show that they're right.", "quantities": [{"quantity": "the barrier for one neutral atom to pass through, from where it lands on the upper face (0 where it falls into the opening; a low one can hide a deep trap, as it leaves out the energy to get away), in eV", "methods_and_checks": ["Plane-wave PAW DFT in our DFT code, on a neutral, free-standing sheet. r²SCAN+rVV10 (in TaS₂ and NbS₂, rev-vdW-DF2) relaxed the minima and paths, which the learned potential PET-MAD-S 1.6 proposed, and the other functionals are single points at its structures. The barriers are unchecked, as we found no measured one for a metal's passage through a known opening. Against related measurements, mostly on supported sheets or bulk crystals, r²SCAN+rVV10 missed two of our marks. Taking a top under the free atom's energy plus 0.3 eV as passable, it gave 4 of 5 reported outcomes (3 of them inferred with DFT's help), but not the only one that was blocked, Au at bilayer silica. For K on graphene it gave a binding 46% (0.46 eV) stronger, and a height just over 7% lower, than those on graphite, against marks of 25% and 7%. It met our marks on 6 bond lengths in graphene's holes (1.2% off on average; 4 are EXAFS fits of N-doped carbon powders) and on adatoms' sites and magnetism (5 of 6 right, but not Co's site). The search can miss a lower path or minimum. A second one, with other random starts and twice the effort, moved 5 of 58 random cases' barriers by over 0.1 eV: one down by 0.4 eV (53%), and four up by 8 to 14%. Another learned potential led DFT to a barrier over 0.1 eV lower in 2 of 27 (by 4 to 5%), and to such a deeper minimum in 1 of 28 (by 7% of its binding). Cells about twice as large moved 10 barriers by 0.05 eV on average (1.5% of their mean, but 45% of the smallest), and their binding energies by up to 7%, though the cases that depend most on the k-mesh weren't among them. In 4 cases VASP, on the same structures, differed by up to 0.02 eV in the barrier (at most 8%) and up to 0.13 eV in the binding energy (29% of that one)."], "members": [{"member": "monolayer 1H-MoSe₂", "note": "In r²SCAN+rVV10 the opening holds the atom 4.1 eV more tightly than the perfect sheet does, so getting away costs more than passing.", "r²SCAN+rVV10": 0.07, "HSE06+rVV10": 0.08, "rev-vdW-DF2": 0.07, "RPBE": 0.06}, {"member": "monolayer 1H-MoS₂", "note": "A trap lies on the path, out of which the atom has to climb about 0.5 eV in r²SCAN+rVV10, more than the barrier from above. A negative barrier means that those single points put the top's structure under the landing's, so that they show no barrier at that structure. In r²SCAN+rVV10 the opening holds the atom 4.2 eV more tightly than the perfect sheet does, so getting away costs more than passing.", "r²SCAN+rVV10": 0.0, "HSE06+rVV10": -0.01, "rev-vdW-DF2": 0.0, "RPBE": 0.01}, {"member": "monolayer 1H-MoTe₂", "note": "A trap lies on the path, out of which the atom has to climb about 2.8 eV in r²SCAN+rVV10, more than the barrier from above. In r²SCAN+rVV10 the opening holds the atom 3.3 eV more tightly than the perfect sheet does, so getting away costs more than passing.", "r²SCAN+rVV10": 0.18, "HSE06+rVV10": 0.34, "rev-vdW-DF2": 0.18, "RPBE": 0.15}, {"member": "monolayer 1H-TaS₂", "note": "A trap lies on the path, out of which the atom has to climb about 2.4 eV in rev-vdW-DF2, more than the barrier from above. In rev-vdW-DF2 the opening holds the atom 3.5 eV more tightly than the perfect sheet does, so getting away costs more than passing.", "rev-vdW-DF2": 0.14, "r²SCAN+rVV10": 0.18, "RPBE": 0.17}, {"member": "monolayer 1H-WSe₂", "note": "In r²SCAN+rVV10 the opening holds the atom 4.1 eV more tightly than the perfect sheet does, so getting away costs more than passing.", "r²SCAN+rVV10": 0.04, "HSE06+rVV10": 0.04, "rev-vdW-DF2": 0.04, "RPBE": 0.04}, {"member": "monolayer 1T-PtSe₂", "note": "A trap lies on the path, out of which the atom has to climb about 1.8 eV in r²SCAN+rVV10, more than the barrier from above. The highest hop stays outside the sheet, on one face, so the crossing itself is easier than the barrier. The finer k-mesh moved r²SCAN+rVV10's binding energy from 7.04 to 7.50 eV, so it probably depends on the cell's size too. The finer k-mesh moved r²SCAN+rVV10's barrier from 0.12 to 0.22 eV, so it probably depends on the cell's size too.", "r²SCAN+rVV10": 0.22, "HSE06+rVV10": 0.19, "rev-vdW-DF2": 0.2, "RPBE": 0.2}], "agreement": {"margin": 0.1, "all methods": {"on_each_member's_sign": {"agree": 3, "disagree": 0, "too_close_to_tell": 3}, "on_each_pair's_order": {"agree": 6, "disagree": 0, "too_close_to_tell": 9}}, "rev-vdW-DF2 against r²SCAN+rVV10": {"on_each_member's_sign": {"agree": 3, "disagree": 0, "too_close_to_tell": 3}, "on_each_pair's_order": {"agree": 7, "disagree": 0, "too_close_to_tell": 8}, "mean_difference": -0.01, "mean_absolute_difference_as_percent_of_the_mean_size": 8.7, "mean_absolute_difference_in_changes_between_members_as_percent_of_their_mean_size": 16.0}, "RPBE against r²SCAN+rVV10": {"on_each_member's_sign": {"agree": 3, "disagree": 0, "too_close_to_tell": 3}, "on_each_pair's_order": {"agree": 8, "disagree": 0, "too_close_to_tell": 7}, "mean_difference": -0.01, "mean_absolute_difference_as_percent_of_the_mean_size": 11.6, "mean_absolute_difference_in_changes_between_members_as_percent_of_their_mean_size": 16.0}, "HSE06+rVV10 against r²SCAN+rVV10": {"on_each_member's_sign": {"agree": 2, "disagree": 0, "too_close_to_tell": 3}, "on_each_pair's_order": {"agree": 6, "disagree": 0, "too_close_to_tell": 4}, "mean_difference": 0.026, "mean_absolute_difference_as_percent_of_the_mean_size": 41.2, "mean_absolute_difference_in_changes_between_members_as_percent_of_their_mean_size": 69.0}}}, {"quantity": "the atom's binding energy in the deepest minimum that was found at the opening with the sheet's atoms in their places, from the free atom (positive where it binds), in eV", "methods_and_checks": ["Plane-wave PAW DFT in our DFT code, on a neutral, free-standing sheet. r²SCAN+rVV10 (in TaS₂ and NbS₂, rev-vdW-DF2) relaxed the minima and paths, which the learned potential PET-MAD-S 1.6 proposed, and the other functionals are single points at its structures. The barriers are unchecked, as we found no measured one for a metal's passage through a known opening. Against related measurements, mostly on supported sheets or bulk crystals, r²SCAN+rVV10 missed two of our marks. Taking a top under the free atom's energy plus 0.3 eV as passable, it gave 4 of 5 reported outcomes (3 of them inferred with DFT's help), but not the only one that was blocked, Au at bilayer silica. For K on graphene it gave a binding 46% (0.46 eV) stronger, and a height just over 7% lower, than those on graphite, against marks of 25% and 7%. It met our marks on 6 bond lengths in graphene's holes (1.2% off on average; 4 are EXAFS fits of N-doped carbon powders) and on adatoms' sites and magnetism (5 of 6 right, but not Co's site). The search can miss a lower path or minimum. A second one, with other random starts and twice the effort, moved 5 of 58 random cases' barriers by over 0.1 eV: one down by 0.4 eV (53%), and four up by 8 to 14%. Another learned potential led DFT to a barrier over 0.1 eV lower in 2 of 27 (by 4 to 5%), and to such a deeper minimum in 1 of 28 (by 7% of its binding). Cells about twice as large moved 10 barriers by 0.05 eV on average (1.5% of their mean, but 45% of the smallest), and their binding energies by up to 7%, though the cases that depend most on the k-mesh weren't among them. In 4 cases VASP, on the same structures, differed by up to 0.02 eV in the barrier (at most 8%) and up to 0.13 eV in the binding energy (29% of that one)."], "members": [{"member": "monolayer 1H-MoSe₂", "r²SCAN+rVV10": 6.58, "HSE06+rVV10": 6.3, "rev-vdW-DF2": 6.0, "RPBE": 4.89}, {"member": "monolayer 1H-MoS₂", "r²SCAN+rVV10": 6.82, "HSE06+rVV10": 6.71, "rev-vdW-DF2": 6.16, "RPBE": 4.99}, {"member": "monolayer 1H-MoTe₂", "r²SCAN+rVV10": 6.22, "HSE06+rVV10": 6.06, "rev-vdW-DF2": 5.67, "RPBE": 4.62}, {"member": "monolayer 1H-TaS₂", "rev-vdW-DF2": 6.64, "r²SCAN+rVV10": 7.06, "RPBE": 5.59}, {"member": "monolayer 1H-WSe₂", "r²SCAN+rVV10": 6.35, "HSE06+rVV10": 6.17, "rev-vdW-DF2": 5.7, "RPBE": 4.59}, {"member": "monolayer 1T-PtSe₂", "note": "The finer k-mesh moved r²SCAN+rVV10's binding energy from 7.04 to 7.50 eV, so it probably depends on the cell's size too. The finer k-mesh moved r²SCAN+rVV10's barrier from 0.12 to 0.22 eV, so it probably depends on the cell's size too.", "r²SCAN+rVV10": 7.5, "HSE06+rVV10": 6.98, "rev-vdW-DF2": 6.57, "RPBE": 5.56}], "agreement": {"margin": 0.1, "all methods": {"on_each_member's_sign": {"agree": 6, "disagree": 0}, "on_each_pair's_order": {"agree": 12, "disagree": 0, "too_close_to_tell": 3}}, "rev-vdW-DF2 against r²SCAN+rVV10": {"on_each_member's_sign": {"agree": 6, "disagree": 0}, "on_each_pair's_order": {"agree": 13, "disagree": 0, "too_close_to_tell": 2}, "mean_difference": -0.632, "mean_absolute_difference_as_percent_of_the_mean_size": 9.4, "mean_absolute_difference_in_changes_between_members_as_percent_of_their_mean_size": 33.6}, "RPBE against r²SCAN+rVV10": {"on_each_member's_sign": {"agree": 6, "disagree": 0}, "on_each_pair's_order": {"agree": 12, "disagree": 0, "too_close_to_tell": 3}, "mean_difference": -1.71, "mean_absolute_difference_as_percent_of_the_mean_size": 25.4, "mean_absolute_difference_in_changes_between_members_as_percent_of_their_mean_size": 35.5}, "HSE06+rVV10 against r²SCAN+rVV10": {"on_each_member's_sign": {"agree": 5, "disagree": 0}, "on_each_pair's_order": {"agree": 10, "disagree": 0}, "mean_difference": -0.25, "mean_absolute_difference_as_percent_of_the_mean_size": 3.7, "mean_absolute_difference_in_changes_between_members_as_percent_of_their_mean_size": 31.0}}}]}